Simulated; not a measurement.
{"series": "Core levels after adsorption of the compounds MCl4 on bare GaAs(110)", "what_changes": "the central atom M", "about": "These values are gathered from the members' own records, and the series may have further members that aren't given here. A pair of members is compared in the methods that have both. The methods disagree on it if two put it in opposite orders, each by more than any stated margin, and it's otherwise too close to tell if one is within that margin. Signs are counted likewise. A percentage is null where the mean size is within the margin. Agreement between methods doesn't show that they're right.", "quantities": [{"quantity": "shift of the named atom's line from the free molecule's, in eV", "methods_and_checks": ["Plane-wave PAW DFT in VASP 6.6.1, as the difference of total energies with and without a core hole, corrected on a surface for the hole's periodic images. Each functional takes the same structure, which r²SCAN+rVV10 in our DFT code relaxed, mostly from a learned potential's proposal. Each element's binding energies are tied to one measured line, so the functionals' agreement on their size shows little, and it's their changes between members that test them. The runs have a frozen core, and on our test molecules r²SCAN's 2p shifts of Al, Si, P and S were on average 6 to 7% larger than all-electron PySCF's, by up to 0.6 eV, and some metals' were off by as large a share or more. A small shift whose initial- and final-state parts nearly cancel can be off by a larger one. A member with unlike atoms of an element gives the sort that its note names. Unless the quantity names an element, that atom can be of another element from one member to the next, as the one that binds comes first. Outside metals each face has its own zero, its vacuum level, so a change of binding energy between faces includes that of their potentials, and spectra wouldn't show it as it stands. Members can differ in their site and coverage, and their own records have the known errors."], "members": [{"member": "TiCl4", "note": "2p3/2 of Ti in TiCl4, bonded to 4 Cl, and to As of the surface; counted from free TiCl4's Ti bonded to 4 Cl; its own record has a doubt; its sort is unchecked against measurements. Its energy was slow to settle, probably as electrons drifted into a level that the hole pulls down, so every functional's value may include some or all of that transfer.", "r²SCAN": -3.76, "HSE06": -3.79, "PBEsol": -3.74}, {"member": "ZrCl4", "note": "3d5/2 of Zr in ZrCl4, bonded to 4 Cl, and to 2 As and Ga of the surface; counted from free ZrCl4's Zr bonded to 4 Cl; its own record has a doubt; its sort is unchecked against measurements. Its energy was slow to settle, probably as electrons drifted into a level that the hole pulls down, so every functional's value may include some or all of that transfer.", "r²SCAN": -2.28, "HSE06": -2.28, "PBEsol": -2.34}, {"member": "HfCl4", "note": "4f7/2 of Hf in HfCl4, bonded to 4 Cl, and to 2 As and Ga of the surface; counted from free HfCl4's Hf bonded to 4 Cl; its own record has a doubt; its sort is unchecked against measurements. Its energy was slow to settle, probably as electrons drifted into a level that the hole pulls down, so every functional's value may include some or all of that transfer.", "r²SCAN": -2.1, "HSE06": -2.12, "PBEsol": -2.17}], "agreement": {"margin": 0.1, "all methods": {"on_each_member's_sign": {"agree": 3, "disagree": 0}, "on_each_pair's_order": {"agree": 3, "disagree": 0}}, "HSE06 against r²SCAN": {"on_each_member's_sign": {"agree": 3, "disagree": 0}, "on_each_pair's_order": {"agree": 3, "disagree": 0}, "mean_difference": -0.0167, "mean_absolute_difference_as_percent_of_the_mean_size": 0.6, "mean_absolute_difference_in_changes_between_members_as_percent_of_their_mean_size": 1.8}, "PBEsol against r²SCAN": {"on_each_member's_sign": {"agree": 3, "disagree": 0}, "on_each_pair's_order": {"agree": 3, "disagree": 0}, "mean_difference": -0.0367, "mean_absolute_difference_as_percent_of_the_mean_size": 1.8, "mean_absolute_difference_in_changes_between_members_as_percent_of_their_mean_size": 5.4}}}, {"quantity": "Cl 2p3/2 binding energy from the clean face's vacuum level, in eV", "methods_and_checks": ["Plane-wave PAW DFT in VASP 6.6.1, as the difference of total energies with and without a core hole, corrected on a surface for the hole's periodic images. Each functional takes the same structure, which r²SCAN+rVV10 in our DFT code relaxed, mostly from a learned potential's proposal. Each element's binding energies are tied to one measured line, so the functionals' agreement on their size shows little, and it's their changes between members that test them. The runs have a frozen core, and on our test molecules r²SCAN's 2p shifts of Al, Si, P and S were on average 6 to 7% larger than all-electron PySCF's, by up to 0.6 eV, and some metals' were off by as large a share or more. A small shift whose initial- and final-state parts nearly cancel can be off by a larger one. A member with unlike atoms of an element gives the sort that its note names. Unless the quantity names an element, that atom can be of another element from one member to the next, as the one that binds comes first. Outside metals each face has its own zero, its vacuum level, so a change of binding energy between faces includes that of their potentials, and spectra wouldn't show it as it stands. Members can differ in their site and coverage, and their own records have the known errors."], "members": [{"member": "TiCl4", "note": "2p3/2 of Cl in TiCl4, bonded to Ti, and to Ga of the surface; its sort is unchecked against measurements", "r²SCAN": 203.75, "HSE06": 203.76, "PBEsol": 203.71}, {"member": "ZrCl4", "note": "2p3/2 of Cl in ZrCl4, bonded to Zr, and to Ga of the surface; its sort is unchecked against measurements", "r²SCAN": 203.84, "HSE06": 203.83, "PBEsol": 203.82}, {"member": "HfCl4", "note": "2p3/2 of Cl in HfCl4, bonded to Hf, and to Ga of the surface; its sort is unchecked against measurements", "r²SCAN": 204.0, "HSE06": 203.96, "PBEsol": 203.97}], "agreement": {"margin": 0.1, "all methods": {"on_each_member's_sign": {"agree": 3, "disagree": 0}, "on_each_pair's_order": {"agree": 2, "disagree": 0, "too_close_to_tell": 1}}, "HSE06 against r²SCAN": {"on_each_member's_sign": {"agree": 3, "disagree": 0}, "on_each_pair's_order": {"agree": 2, "disagree": 0, "too_close_to_tell": 1}, "mean_difference": -0.0133, "mean_absolute_difference_as_percent_of_the_mean_size": 0.0, "mean_absolute_difference_in_changes_between_members_as_percent_of_their_mean_size": 20.0}, "PBEsol against r²SCAN": {"on_each_member's_sign": {"agree": 3, "disagree": 0}, "on_each_pair's_order": {"agree": 2, "disagree": 0, "too_close_to_tell": 1}, "mean_difference": -0.03, "mean_absolute_difference_as_percent_of_the_mean_size": 0.0, "mean_absolute_difference_in_changes_between_members_as_percent_of_their_mean_size": 8.0}}}, {"quantity": "shift from the substrate's own line, of a surface atom that the species has changed, in eV", "methods_and_checks": ["Plane-wave PAW DFT in VASP 6.6.1, as the difference of total energies with and without a core hole, corrected on a surface for the hole's periodic images. Each functional takes the same structure, which r²SCAN+rVV10 in our DFT code relaxed, mostly from a learned potential's proposal. Each element's binding energies are tied to one measured line, so the functionals' agreement on their size shows little, and it's their changes between members that test them. The runs have a frozen core, and on our test molecules r²SCAN's 2p shifts of Al, Si, P and S were on average 6 to 7% larger than all-electron PySCF's, by up to 0.6 eV, and some metals' were off by as large a share or more. A small shift whose initial- and final-state parts nearly cancel can be off by a larger one. A member with unlike atoms of an element gives the sort that its note names. Unless the quantity names an element, that atom can be of another element from one member to the next, as the one that binds comes first. Outside metals each face has its own zero, its vacuum level, so a change of binding energy between faces includes that of their potentials, and spectra wouldn't show it as it stands. Members can differ in their site and coverage, and their own records have the known errors."], "members": [{"member": "TiCl4", "note": "2p3/2 of surface Ga bonded to 3 As, and to Cl of the species; its sort is unchecked against measurements", "r²SCAN": 0.34, "HSE06": 0.36, "PBEsol": 0.3}, {"member": "ZrCl4", "note": "2p3/2 of surface Ga bonded to 3 As, and to Cl and Zr of the species; its sort is unchecked against measurements", "r²SCAN": 0.29, "HSE06": 0.29, "PBEsol": 0.24}, {"member": "HfCl4", "note": "2p3/2 of surface Ga bonded to 3 As, and to Cl and Hf of the species; its sort is unchecked against measurements", "r²SCAN": 0.28, "HSE06": 0.28, "PBEsol": 0.24}], "agreement": {"margin": 0.1, "all methods": {"on_each_member's_sign": {"agree": 3, "disagree": 0}, "on_each_pair's_order": {"agree": 0, "disagree": 0, "too_close_to_tell": 3}}, "HSE06 against r²SCAN": {"on_each_member's_sign": {"agree": 3, "disagree": 0}, "on_each_pair's_order": {"agree": 0, "disagree": 0, "too_close_to_tell": 3}, "mean_difference": 0.00667, "mean_absolute_difference_as_percent_of_the_mean_size": 2.2, "mean_absolute_difference_in_changes_between_members_as_percent_of_their_mean_size": null}, "PBEsol against r²SCAN": {"on_each_member's_sign": {"agree": 3, "disagree": 0}, "on_each_pair's_order": {"agree": 0, "disagree": 0, "too_close_to_tell": 3}, "mean_difference": -0.0433, "mean_absolute_difference_as_percent_of_the_mean_size": 14.3, "mean_absolute_difference_in_changes_between_members_as_percent_of_their_mean_size": null}}}]}